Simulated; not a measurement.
{"formula": "VCoSn", "space_group": "F-43m", "property": "electronic permittivity and Born charges", "method": {"name": "HSE06 perturbation theory, with the ions held, on the structure from r²SCAN", "program": "dft", "known_error": "In our tests of HSE06 on 19 crystals without moments, the electronic permittivity was typically 2% from the measured one, and at worst 35% too low."}, "notes": ["The indices and the reflectance, at normal incidence, hold well below the gap and above the vibrations, and the polarisability is by Clausius and Mossotti's relation.", "The structure's stability wasn't tested in HSE06.", "The values leave out spin–orbit coupling.", "The remaining notes are on the crystal's structure and ground state.", "r²SCAN puts the magnetic metals Cr, Fe and Co too low in energy beside many of their compounds, so one that has been made can seem unstable, most of all where that element is among its competing phases.", "In an intermetallic compound, boride, carbide or silicide of a transition metal, the gap in r²SCAN can be too wide as well as too narrow."], "caution": "Some of these results are doubtful; see the notes after them.", "structure": {"cell": {"a": 5.762}, "sites": [["V", "4a", 0, 0, 0], ["Co", "4c", 0.25, 0.25, 0.25], ["Sn", "4b", 0.5, 0.5, 0.5]], "relaxed_in": "r²SCAN", "starting_structure": "a calculated one from the Alexandria database"}, "values": {"electronic_permittivity": 24.5, "refractive_index": 4.95, "principal_refractive_indices": [4.949, 4.949, 4.949], "birefringence": 0.0, "reflectance_below_the_gap": 0.441, "electronic_polarisability_Å3_per_formula_unit": 10.1, "electronic_permittivity_tensor": [[24.5, 0, 0], [0, 24.5, 0], [0, 0, 24.5]], "born_charges_e": [{"site": "V", "mean": 4.34}, {"site": "Co", "mean": -6.23}, {"site": "Sn", "mean": 1.89}]}, "ground_state": {"method": "r²SCAN", "program": "dft", "energy_above_hull_meV_per_atom": 11, "magnetic_order": "none"}, "notes_on_the_results": {"notes": ["Where the gap without exact exchange is narrow or closed, as it is here, HSE06's electronic permittivity can be far off."]}, "run_times": {"this_property": ["HSE06 single point (3 atoms, 6×6×6 k-mesh): 8 s on 16 vCPUs (AMD EPYC).", "HSE06 DFPT permittivity and Born charges with their ground state (3 atoms, 6×6×6 k-mesh, 6×6×6 k-mesh for the field's response in a reduced basis, 10×10×10 k-mesh for the sum of the electric susceptibility, 3×3×3 k-mesh for the exact exchange in that response): 93 s on 16 vCPUs (AMD EPYC).", "Together these used 27 vCPU-minutes."]}}